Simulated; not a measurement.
{"formula": "Ta4Nb3Re", "space_group": "P4/mmm", "property": "relaxed structure and formation energy", "method": {"name": "r²SCAN", "program": "dft", "known_error": "On alloys and other crystals with few anions or none in our tests, it missed measured formation enthalpies by 0.05 eV per atom and volumes by 1.5% on average. Its competing phases and elements may have used any of our builds. Put on one zero, their energies agreed within 0.13 meV per atom in nine of ten, but about one magnetic run in fifty ended in another state."}, "notes": ["A learned potential took the relaxation's first steps, and DFT finished it. No distortion of lower symmetry was looked for, except any that an order of spins or orbitals brings, so the crystal may be unstable against one.", "The values with spin–orbit coupling rest on a further run, with no atom moved. All the others leave it out.", "The hull is built from a list of measured and predicted phases of these elements, in the same method. Most of those were relaxed by a learned potential and then loosely by DFT, which in a few left the potential's cell as it was.", "In our tests the cohesive energies of 22 transition metals missed by 0.4 eV per atom on average, and a compound carries its elements' errors in proportion.", "The states at the Fermi level are averaged over about 0.1 eV.", "A label such as Ta1 counts that element's sites, in the structure's order.", "The formation energy is relative to bcc Ta, bcc Nb and hcp Re.", "Our list of phases has no other structure of this formula, so none was compared."], "values": {"formation_energy_eV_per_atom": -0.132, "energy_above_hull_meV_per_atom": 24, "cohesive_energy_eV_per_atom": 7.47, "band_gap_eV": 0.0, "states_at_fermi_level_per_eV_per_atom": 0.98, "unenhanced_sommerfeld_coefficient_mJ_per_K2_per_mol_of_atoms": 2.32, "density_g_per_cm3": 14.09, "volume_Å3_per_atom": 17.51, "magnetic_order": "none", "formation_energy_with_spin_orbit_eV_per_atom": -0.133, "band_gap_with_spin_orbit_eV": 0.0, "states_at_fermi_level_with_spin_orbit_per_eV_per_atom": 1.01, "dimensions_of_bonding": 3, "is_polar": false, "nearest_neighbours_Å": {"Ta–Re": 2.78, "Ta–Nb": 2.83}, "neighbours": {"Ta1": "8 Nb (4 at 2.83 and 4 at 2.85 Å) and 6 Ta (4 at 3.25, 1 at 3.38 and 1 at 3.39 Å)", "Ta2": "4 Re at 2.78 Å, 4 Nb at 2.87 Å and 6 Ta (1 at 3.12, 4 at 3.25 and 1 at 3.38 Å)", "Nb1": "8 Ta at 2.85 Å and 6 Nb (4 at 3.25 and 2 at 3.35 Å)", "Nb2": "8 Ta (4 at 2.83 and 4 at 2.87 Å), 5 Nb (4 at 3.25 and 1 at 3.35 Å) and 1 Re at 3.28 Å", "Re": "8 Ta at 2.78 Å, 4 Re at 3.25 Å and 2 Nb at 3.28 Å"}, "lowest_mixture_of_other_formulas": [{"formula": "Ta2Nb3", "space_group": "C2/m", "share_of_atoms": 0.625, "formation_energy_eV_per_atom": -0.005, "structure_is_by_analogy": true}, {"formula": "Ta2Re", "space_group": "I4/mmm", "share_of_atoms": 0.375, "formation_energy_eV_per_atom": -0.409, "structure_is_from": "Alexandria"}], "energy_above_that_mixture_meV_per_atom": 24}, "structure": {"cell": {"a": 3.25, "c": 13.261}, "sites": [["Ta", "2g", 0, 0, 0.1277], ["Ta", "2g", 0, 0, 0.3823], ["Nb", "1c", 0.5, 0.5, 0], ["Nb", "2h", 0.5, 0.5, 0.2524], ["Re", "1d", 0.5, 0.5, 0.5]], "relaxed_in": "r²SCAN", "before_relaxation": {"source": "a calculated one from the Alexandria database", "space_group": "P4/mmm", "cell": {"a": 3.263, "c": 13.313}, "sites": [["Ta", "2g", 0, 0, 0.1279], ["Ta", "2g", 0, 0, 0.3818], ["Nb", "1c", 0.5, 0.5, 0], ["Nb", "2h", 0.5, 0.5, 0.2526], ["Re", "1d", 0.5, 0.5, 0.5]]}}, "notes_on_the_results": {"notes": ["The relaxed crystal is itself among the listed phases, one from Alexandria.", "No lower state came from starting with parallel or opposed spins."]}, "run_times": {"relaxation_and_ground_state": ["The learned potential PET-MAD, first guess at the structure, which DFT may not use (8 atoms): 10 s on 4 vCPUs (AMD EPYC).", "r²SCAN single point, 19 runs: from 15 s (8 atoms, 256 k-points, light settings) to 45 s (16 atoms, 128 k-points, spin-polarised, light settings) on 4 vCPUs (Intel Xeon), summing to 8.5 min.", "r²SCAN single point (16 atoms, 128 k-points, spin-polarised, light settings): 21 s on 16 vCPUs (Intel Xeon).", "r²SCAN relaxation (8 atoms, 256 k-points, 5 steps): 20 s on 4 vCPUs (Intel Xeon).", "r²SCAN relaxation (8 atoms, 676 k-points, 4 steps): 13 s on 16 vCPUs (Intel Xeon).", "r²SCAN single point with band energies (8 atoms, 288 k-points, bands at 169 k-points): 29 s on 4 vCPUs (Intel Xeon).", "r²SCAN single point with density of states (8 atoms, 243 k-points, 1,944-point k-mesh for the density of states): 28 s on 4 vCPUs (Intel Xeon).", "r²SCAN+SOC single point with density of states (8 atoms, 243 k-points, 1,944-point k-mesh for the density of states): 18 s on 16 vCPUs (Intel Xeon).", "Together these used 54 vCPU-minutes."]}}